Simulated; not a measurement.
{"formula": "NdRu2Ge2", "space_group": "I4/mmm", "property": "electric field gradients and quadrupole couplings", "method": {"name": "r²SCAN", "program": "our DFT code", "known_error": "In our tests on 74 crystals, 83 quadrupole couplings of various elements lay typically 10% from the measured ones, and within 25% four times in five, though small ones can be far off."}, "notes": ["The gradients are for atoms at rest. Vzz is the tensor's principal value of largest size. A coupling is the size of eQVzz/h, for the isotope's tabulated quadrupole moment Q (Stone, IAEA, INDC(NDS)-0833, 2021).", "In our tests on five metals of lanthanides with 4f in the core, each relaxed in both codes, our DFT code's and VASP's gradients at atoms other than the lanthanide and Pt differed by up to a quarter, and small ones and their asymmetries by more.", "Any hyperfine field from the 4f moments of Nd is left out.", "The remaining notes are on the crystal's structure and ground state.", "Nd is calculated as trivalent, with its 4f electrons held in the core, so their moment and levels are left out. Its PAW file is pslibrary's, regenerated with an added f projector that was set by agreement with VASP."], "caution": "Some of these results are doubtful; see the notes after them.", "values": {"sites": {"Nd": {"Vzz_1e21_V_per_m2": null}, "Ru": {"Vzz_1e21_V_per_m2": 4.28, "asymmetry": 0.0, "isotope": "101Ru", "quadrupole_coupling_size_MHz": 47.6, "highest_NQR_line_MHz": 14.3}, "Ge": {"Vzz_1e21_V_per_m2": 8.03, "asymmetry": 0.0, "Vzz_axis": "along c (towards a neighbouring Ge)", "isotope": "73Ge", "quadrupole_coupling_size_MHz": 38.1, "highest_NQR_line_MHz": 6.35}}}, "structure": {"cell": {"a": 4.275, "c": 10.003}, "sites": [["Nd", "2a", 0, 0, 0], ["Ru", "4d", 0, 0.5, 0.25], ["Ge", "4e", 0, 0, 0.366]], "relaxed_in": "r²SCAN", "starting_structure": "a calculated one from the Materials Project"}, "ground_state": {"method": "r²SCAN", "program": "our DFT code", "energy_above_hull_meV_per_atom": 0, "magnetic_order_without_4f_moments": "none"}, "notes_on_the_results": {"notes": ["In 10²¹ V/m², Vzz comes out as −17.4 (asymmetry 0.00) at Nd. That isn't given as a value, since the 4f electrons are frozen as a round shell, which leaves out their own gradient.", "By Löwdin's projections, Ge's p orbital along the axis of Vzz holds 0.91 electrons, and the two across it 1.00 each on average. These counts move charge from anions to cations, so they compare only between sites with like neighbours, and to about 0.03 electron. In our tests an imbalance of under 0.2 electron followed the gradient poorly.", "At Ru, a coarser mesh of k-points may change the gradient by up to a quarter, or by 0.04 × 10²¹ V/m² where it is small."]}, "run_times": {"this_property": ["Our DFT code, r²SCAN single point with electric field gradients, 2 runs (5 atoms): 12 s (2,025 k-points) and 23 s (4,608 k-points) on 4 vCPUs (AMD EPYC).", "Our DFT code, r²SCAN single point (5 atoms, 972 k-points): 11 s on 4 vCPUs (AMD EPYC).", "Together these used 3.1 vCPU-minutes."]}}